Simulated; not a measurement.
{"formula": "Fe2SbCl8", "space_group": "C2/m", "property": "effective masses", "method": {"name": "r²SCAN+U+rVV10 without spin–orbit coupling or phonons, as the bare bands' conductivity masses, averaged over each edge's carriers at 300 K", "program": "The DFT code and BoltzTraP2 26.3.1"}, "notes": ["A carrier's mass is the harmonic mean over directions.", "The distance to the next band is the least at one k-point, among the states within 0.1 eV of the edge.", "The moments are held in their order, which a real crystal may have lost at 300 K. Another order, even of nearly the same energy, can halve or double a heavy mass.", "These masses can depend strongly on the U, and with the same U two codes differed by a quarter in one of our tests. Real carriers in such a crystal may hop as small polarons, which are left out.", "The remaining notes are on the crystal's structure and ground state.", "In our tests on five chlorides and bromides, the gap in r²SCAN with a U was up to 1.5 eV too narrow.", "r²SCAN+U+rVV10 can choose the wrong magnetic order, or give one to a crystal that really has none."], "caution": "Some of these results are doubtful; see the notes after them.", "structure": {"cell": {"a": 12.993, "b": 7.312, "c": 6.219, "beta": 94.71}, "sites": [["Fe", "4i", 0.1872, 0, 0.6125], ["Sb", "2a", 0, 0, 0], ["Cl", "4i", 0.1768, 0, 0.2422], ["Cl", "4i", 0.3485, 0, 0.7358], ["Cl", "8j", 0.0874, 0.2295, 0.749]], "relaxed_in": "r²SCAN+U+rVV10 (U = 2.5 eV on Fe)", "starting_structure": "a calculated one from the Alexandria database"}, "values": {"electron_mass_mₑ": 4.3, "electron_masses_by_direction_mₑ": {"at 27° from c": 2.3, "along b": 5.0, "at 6° from [101]": 13}, "electron_density_of_states_mass_mₑ": 5.4, "effective_density_of_conduction_states_at_300_K_per_cm3": 3.2e+20, "distance_to_the_next_conduction_band_of_its_spin_eV": 1.73, "hole_mass_mₑ": 3.8, "hole_masses_by_direction_mₑ": {"at 2° from c": 1.4, "at 2° from the normal to the bc plane": 16, "along b": 41}, "hole_density_of_states_mass_mₑ": 6.8, "effective_density_of_valence_states_at_300_K_per_cm3": 4.4e+20, "distance_to_the_next_valence_band_of_its_spin_eV": 0.52}, "ground_state": {"method": "r²SCAN+U+rVV10", "program": "dft", "energy_above_hull_meV_per_atom": 129, "magnetic_order": "antiferromagnetic"}, "notes_on_the_results": {"notes": ["The real crystal may be a metal, without these band edges.", "The magnetic cell is twice as large as the crystal's primitive cell. That folds the bands, so the next band can be the same one, brought from another wavevector."], "on_the_method": {"known_error": "We have no test on magnets or on bands as narrow as its electrons' and holes', whose masses depend strongly on the functional and the U, and whose real carriers often hop as small polarons."}}, "run_times": {"this_property": ["r²SCAN+U+rVV10 single point with band energies, 6 runs (22 atoms, 72 k-points, spin-polarised): from 16 s (bands at 32 k-points) to 1.8 min (bands at 320 k-points) on 16 vCPUs, summing to 6.6 min.", "BoltzTraP2, band interpolation and Boltzmann transport (22 atoms, 4 bands, 372 irreducible k-points): 3 s on 4 vCPUs (AMD EPYC).", "Together these used 1.8 vCPU-hours."]}}